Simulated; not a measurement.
{"formula": "ZrIn", "space_group": "P4/mmm", "property": "surface energy and work function", "of": {"face": "(1 0 0)", "termination": "half a plane of In, with Zr at 1.57 Å beneath it as cut"}, "method": {"name": "r²SCAN on a slab", "program": "dft", "known_error": "In our r²SCAN tests, work functions were 0.2 eV too low on average and up to 0.7 (37 faces of 16 crystals), and five elements' mean surface energies within 21% of measurement; compounds' are untested."}, "notes": ["The surface stress is rough: in our test on one face of a metal, it went from 0.8 to 1.9 N/m with the mesh and the thickness.", "The cut leaves half of one plane on each side, and a face that ends in a whole plane can have very different values.", "The cut breaks 28.7 Zr–In (3.14 Å), 7.2 In–In (3.15 Å) and 7.2 Zr–Zr (3.15 Å) bonds per nm², for the two new faces together.", "The slab is bare and stoichiometric. A learned potential (PET-OMat) chose its cut and starting positions, from which r²SCAN relaxed it. A reconstruction may have been missed, and no other thickness was tried."], "structure": {"cell": {"a": 3.146, "c": 4.432}, "sites": [["Zr", "1a", 0, 0, 0], ["In", "1d", 0.5, 0.5, 0.5]], "relaxed_in": "r²SCAN", "starting_structure": "a calculated one from the Materials Project", "slab": {"atoms": 20, "thickness_A": 15.7, "surface_cell": {"a": 3.15, "b": 8.86, "gamma": 90.0}}}, "values": {"surface_energy_J_per_m2": 1.53, "work_function_eV": 4.2, "tensile_surface_stress_averaged_over_directions_N_per_m": 0.9, "outer_atoms_move_out_from_slab_middle_A": {"In": -0.09}}, "ground_state": {"method": "r²SCAN", "program": "dft", "energy_above_hull_meV_per_atom": 0, "magnetic_order": "none"}, "notes_on_the_results": {"notes": ["Another cut of this face gives 1.68 J/m², as the mean of its two sides."]}, "run_times": {"this_property": ["The learned potential PET-OMat, first guess at the structure, which DFT may not use (2 atoms): 14 s on 4 vCPUs (AMD EPYC).", "The learned potential PET-OMat, screening and relaxations of candidate slabs, 3 runs (at most 112 atoms): from 17 s (1 face) to 38 s (12 faces) on 16 vCPUs, summing to 72 s.", "r²SCAN relaxation in a fixed cell (12 atoms, 84 k-points, cell with vacuum, 4 steps): 3 s on one H100 GPU.", "r²SCAN single point, 3 runs: from 15 s (4 atoms, 2,646 k-points) to 41 s (2 atoms, 4,680 k-points) on 4 vCPUs, summing to 94 s.", "r²SCAN relaxation in a fixed cell (8 atoms, 144 k-points, cell with vacuum, 5 steps): 22 s on 4 vCPUs (AMD EPYC).", "r²SCAN relaxation in a fixed cell, 2 runs (cell with vacuum): 41 s (20 atoms, 60 k-points, 5 steps) and 58 s (10 atoms, 108 k-points, 4 steps) on 16 vCPUs (Intel Xeon).", "r²SCAN single point, 4 runs: from 13 s (2 atoms, 4,860 k-points) to 64 s (10 atoms, 234 k-points, cell with vacuum) on 4 vCPUs, summing to 2.0 min.", "r²SCAN single point (20 atoms, 126 k-points, cell with vacuum): 32 s on 16 vCPUs (Intel Xeon).", "Together these used 71 vCPU-minutes and 3 s of an H100.", "These runs were for 4 cuts of its faces together."]}}